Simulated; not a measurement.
{"formula": "Fe8RuS8", "space_group": "Fm-3m", "property": "band gap", "method": {"name": "HSE06, without phonons or spin–orbit coupling", "program": "dft", "known_error": "In our tests on 44 magnetic insulators of 3d metals, HSE06 missed the measured gap, mostly an edge of absorption, by 0.7 eV on average, and was usually too wide."}, "notes": ["Whether the gap is direct is judged in the zone of the magnetic cell, which is twice as large as the crystal's primitive cell and folds its bands.", "HSE06 can open a false gap in a magnetic chalcogenide, pnictide or intermetallic compound of V, Cr, Fe, Co or Ni that is really a metal, or make a real gap far too wide: in one of our tests three times the measured one.", "The remaining notes are on the crystal's structure and ground state.", "r²SCAN can give a metal moments that are too large, or that the real one lacks, and can choose the wrong order."], "caution": "Some of these results are doubtful; see the notes after them.", "values": {"band_gap_eV": 0.89, "gap_type": "indirect", "least_direct_gap_eV": 0.98}, "structure": {"cell": {"a": 10.339}, "sites": [["Fe", "32f", 0.3759, 0.3759, 0.3759], ["Ru", "4a", 0, 0, 0], ["S", "8c", 0.25, 0.25, 0.25], ["S", "24e", 0.2347, 0, 0]], "relaxed_in": "r²SCAN", "starting_structure": "a guess, made by putting other elements into another crystal's structure, and relaxing or resizing it with learned potentials"}, "ground_state": {"method": "r²SCAN", "program": "dft", "energy_above_hull_meV_per_atom": 31, "band_gap_eV": 0.0, "magnetic_order": "antiferromagnetic"}, "notes_on_the_results": {"notes": ["HSE06's state is the lower of two that were found with the d or f orbitals filled differently, by 29 meV per atom.", "The structure was relaxed as a metal's, since r²SCAN leaves it no gap.", "The remaining notes are on the crystal's structure and ground state.", "In its magnetic order, a distortion strains the crystal by up to 2.8% and shifts atoms by up to 0.09 Å, which is averaged out in the structure that is given."]}, "run_times": {"this_property": ["HSE06 single point with band energies, 3 runs (34 atoms, 32 k-points, spin-polarised): from 3.2 min (bands at 3 k-points) to 8.7 min (bands at 7 k-points) on 32 vCPUs (Intel Xeon), summing to 20 min.", "PBEsol+U single point (34 atoms, 4 k-points, spin-polarised): 64 s on 4 vCPUs (Intel Xeon).", "PBEsol+U search for the lowest filling of the orbitals (34 atoms, 4 k-points, spin-polarised, light settings): 19 min on 4 vCPUs (Intel Xeon).", "PBEsol+U single point (34 atoms, 4 k-points, spin-polarised): 27 s on 4 vCPUs (Intel Xeon).", "Together these used 12 vCPU-hours."]}}